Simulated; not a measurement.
{"formula": "YOF", "space_group": "R-3m", "property": "a dopant's or impurity's charge states, levels and formation energy", "of": {"defect": "Mg on Y's site"}, "series": ["Guests on Y's site in YOF (R-3m)", "Mg on Y's site in different crystals"], "results": {"r²SCAN": {"method": {"name": "r²SCAN supercell at one k-point, searched from several starting structures in PBEsol, corrected for its size, and set against HSE06's band edges, with the energies of the states that are stable or nearly so from a larger supercell of 132 atoms", "program": "VASP 6.6.1 for the supercells and the alignment of the band edges, and our DFT code for the host's permittivities, gap in HSE06 and competing phases, with our own scripts for the search, the relaxations and the size correction", "known_error": "As it's run here, 23 levels of single acceptors were 0.20 eV from measured ones on average, or 48% of their mean depth, and mostly too deep. It gave no value for 1 more, which may be the harder ones. The tests of the method as it's run here weren't blind: the calculation, and our rules for which values count, were refined after results on those cases had been seen, though nothing was fitted to them. With earlier builds and no larger supercell, a blind test missed our pass mark on 15 acceptors, whose depths were 0.20 eV from measured ones on average (75% of the mean depth), and mostly too large. Formation energies were checked only for 8 interstitial 3d metals in Si, and were 0.43 eV (16%) from measured ones on average, and mostly too low.", "formation_energies": "They are VASP's, all raised by 0.03 eV, which is our DFT code's difference from it on single points at a charge of −1, each with its own elements. That is because VASP's PAW files here are lighter."}, "values": {"host_band_gap_in_HSE06_eV": 6.64, "stable_charges": [2, 1, -1], "transition_levels": [{"charges": "+2/+1", "above_valence_band_eV": 0.75, "below_conduction_band_eV": 5.89}, {"charges": "+1/-1", "above_valence_band_eV": 1.54, "below_conduction_band_eV": 5.1}], "formation_energy_with_fermi_level_at_valence_band_top_eV": {"+2": 0.12, "+1": 0.87, "0": 2.71, "-1": 3.94}, "formation_energy_with_fermi_level_in_mid_gap_eV": 0.62, "growth_for_these_energies": {"favours_the_defect": "most", "chemical_potentials_from_elements_at_0_K_eV": {"Mg": -4.85, "Y": -8.21}, "in_equilibrium_with": ["O₂ gas at 1000 K and 1 bar", "solid MgO from the Materials Project", "solid MgF₂ from the Materials Project"]}, "unpaired_electrons": {"+2": 1, "+1": 0, "-1": 0}, "capture_of_a_carrier": {"charge_before": 0, "captures": "electron", "zero_phonon_line_eV": 5.41, "relaxation_energy_eV": 1.82, "mean_phonon_energy_meV": 48, "huang_rhys_factor": 37.7, "classical_barrier_to_nonradiative_capture_eV": 1.77, "emission_peak_if_radiative_eV": 3.59, "emission_width_at_300_K_eV": 0.81}}, "bader_charges": {"method": "Bader's partition of r²SCAN's density in our DFT code, on VASP's structures and spins, in units of e. They are usually much smaller than formal charges.", "by_the_cell's_charge": {"+2": {"guest": 1.79, "atom_that_it_replaces": 2.29, "nearest_neighbours": [{"element": "O", "count": 3, "mean_charge": -1.11, "in_the_perfect_crystal": -1.44}, {"element": "F", "count": 2, "mean_charge": -0.87, "in_the_perfect_crystal": -0.85}]}, "+1": {"guest": 1.78, "atom_that_it_replaces": 2.29, "nearest_neighbours": [{"element": "O", "count": 3, "mean_charge": -1.24, "in_the_perfect_crystal": -1.44}, {"element": "F", "count": 2, "mean_charge": -0.87, "in_the_perfect_crystal": -0.85}]}, "−1": {"guest": 1.77, "atom_that_it_replaces": 2.29, "nearest_neighbours": [{"element": "O", "count": 4, "mean_charge": -1.49, "in_the_perfect_crystal": -1.44}]}}}, "second_code": {"method": "Our DFT code repeated the stable states in r²SCAN as single points on VASP's structures and spins, with its own PAW files and its own energies of the elements. It then searched each for a lower electronic state, with the spin free and the atoms held. The structures, the band edges, any change in a larger supercell and any hydrogen-like estimate are taken from the first calculation, so those aren't checked.", "levels_above_valence_band": {"(+2/+1)": {"VASP_eV": 0.75, "dft_eV": 0.81, "difference_as_percent_of_the_gap": 0.9}, "(+1/−1)": {"VASP_eV": 1.54, "dft_eV": 1.55, "difference_as_percent_of_the_gap": 0.3}}, "formation_energy_from_the_elements_in_mid_gap": {"VASP_eV": 3.96, "dft_eV": 3.98, "difference_as_percent": 0.7}, "search_by_charge": {"+2": "It found no state more than 0.05 eV lower.", "+1": "It found no state more than 0.05 eV lower.", "−1": "It found no state more than 0.05 eV lower."}}, "g0w0": {"method": "Our DFT code ran G₀W₀ from r²SCAN, without spin–orbit coupling, on the host's own cell, with a k-mesh of 8×8×4, and on the defect's closed shells, with the supercell's 66 sites and one k-point. A closed shell's quasiparticle gives the level with the atoms held, and our own code corrects that for the cell's size, taking its charge as a point. VASP's energy of the relaxation that follows is added where an electron leaves, and subtracted where one arrives. A level that takes several electrons at once is the mean of its steps. These levels weren't converged in the cell's size or checked against measurements, and a d or f level can depend strongly on the functional from which G₀W₀ starts.", "host's_gap_eV": 7.62, "levels": {"(+2/+1)": {"r²SCAN's_level_as_percent_of_HSE06's_gap": 11, "no_value_in_G₀W₀": "Some of the charge went to a band."}}}}, "HSE06": {"method": {"name": "HSE06 supercell at one k-point, with the atoms relaxed from where r²SCAN left them after a search in PBEsol, and also from where the other hybrid did, and corrected for its size, with r²SCAN's changes of energy in a larger supercell of 132 atoms", "program": "Our DFT code, after the semilocal runs in VASP 6.6.1, with our own scripts for the search, the relaxations and the size correction", "known_error": "As it's run here, 22 levels of single acceptors were 0.12 eV from measured ones on average, or 29% of their mean depth. It gave no value for 2 more, which may be the harder ones. The tests of the method as it's run here weren't blind: the calculation, and our rules for which values count, were refined after results on those cases had been seen, though nothing was fitted to them."}, "values": {"host_band_gap_eV": 6.64, "stable_charges": [2, 1, -1], "further_charges_may_be_stable": true, "transition_levels": [{"charges": "+2/+1", "above_valence_band_eV": 0.9, "below_conduction_band_eV": 5.74}, {"charges": "+1/-1", "above_valence_band_eV": 1.71, "below_conduction_band_eV": 4.93}]}}, "DD-RSH-CAM": {"method": {"name": "DD-RSH-CAM supercell at one k-point, with the atoms relaxed from where r²SCAN left them after a search in PBEsol, and also from where the other hybrid did, and corrected for its size, with r²SCAN's changes of energy in a larger supercell of 132 atoms", "program": "Our DFT code, after the semilocal runs in VASP 6.6.1, with our own scripts for the search, the relaxations and the size correction", "known_error": "As it's run here, 20 levels of single acceptors were 0.53 eV from measured ones on average, or 122% of their mean depth, and mostly too deep. We count that as a miss. It gave no value for 4 more, which may be the harder ones. The tests of the method as it's run here weren't blind: the calculation, and our rules for which values count, were refined after results on those cases had been seen, though nothing was fitted to them."}, "values": {"host_band_gap_eV": 8.52, "stable_charges": [2, 1, -1], "further_charges_may_be_stable": true, "transition_levels": [{"charges": "+2/+1", "above_valence_band_eV": 2.26, "below_conduction_band_eV": 6.26}, {"charges": "+1/-1", "above_valence_band_eV": 2.97, "below_conduction_band_eV": 5.55}]}}}, "agreement": "The functionals r²SCAN, HSE06 and DD-RSH-CAM agree that this defect can turn positive (a donor level) or negative (an acceptor level), and that it is stable at a charge of +2, +1 and −1. A level counts here however deep it is, and needn't dope the crystal. Further charges may be stable in HSE06 and DD-RSH-CAM. Of the levels that can be compared, (+2/+1) differs most: r²SCAN, HSE06 and DD-RSH-CAM put it 11%, 14% and 27% of the way up their gaps, and differ by 16% of the gap. These results aren't independent: the hybrids start from r²SCAN's structures and spins, or from each other's, and try no other charge, and r²SCAN takes HSE06's band edges.", "formation_energy_from_the_elements_in_mid_gap": {"about": "The guest comes from its element at 0 K, and any atom that it replaces returns to its own, so no compound limits their chemical potentials. The Fermi level is in the middle of HSE06's gap, and each method has its own lowest charge there. The elements have r²SCAN's structures and magnetic orders in each method, but for weak moments and moves worth under 0.05 eV, and any change that r²SCAN found in a larger supercell is added in each. Unless it's noted otherwise, the r²SCAN and rev-vdW-DF2 values are VASP's, shifted by our DFT code's difference from it on single points in r²SCAN. The HSE06 value comes from the same code and supercells as its levels, with no dispersion forces. The rev-vdW-DF2 value comes from single points in VASP on r²SCAN's structures and spins, at each charge within 0.5 eV of the lowest in r²SCAN. HSE06's and rev-vdW-DF2's formation energies haven't been checked against measurements. HSE06's value rests on elemental Y, and a hybrid is poorly suited to a metal with partly filled d bands.", "r²SCAN": {"program": "VASP, shifted towards our DFT code", "charge": -1, "energy_eV": 3.98}, "HSE06": {"program": "our DFT code", "charge": -1, "energy_eV": 4.05, "by_charge_with_fermi_level_at_valence_band_top_eV": {"+2": 3.04, "+1": 3.94, "−1": 7.37}}, "rev-vdW-DF2": {"program": "VASP, shifted towards our DFT code", "charge": -1, "energy_eV": 3.65}, "agreement": {"on_the_sign": "they agree", "spread_eV": 0.4, "spread_as_percent_of_the_mean_size": 10}}, "explaining_quantities": {"about": "These are for the first supercell, and the charges that came out stable, except those whose energy is only an estimate. Each functional relaxes from the last one's structure, and stops once it's predicted to gain under 8 meV more (16 in r²SCAN, after its first step), so distances may be a few hundredths of an Å off its own minimum, or still the last one's. One k-point can split bonds that should be equal, by as much as 6% for a soft centre in a narrow gap, and so a splitting of that size doesn't show a real distortion. A guest's move off its site may be false too. Orbitals are Kohn–Sham ones at the supercell's one k-point, which misses the band edges, and count from that functional's own valence-band top with no correction for the cell's charge, so they aren't transition levels. The nearest atoms needn't all be bonded.", "host_band_edges_on_r²SCAN's_structure_with_the_mean_potentials_aligned": {"r²SCAN": {"valence_band_top_eV": 0.0, "conduction_band_bottom_eV": 5.5}, "HSE06": {"valence_band_top_eV": -0.74, "conduction_band_bottom_eV": 5.89}}, "host_static_permittivity_in_r²SCAN_principal_values": [11.8, 12.6, 12.6], "r²SCAN": {"moments_and_shares": "within VASP's atomic spheres", "nearest_atoms_of_the_replaced_atom_Å": {"O": [2.26, 2.26, 2.26, 2.27], "F": [2.42, 2.43, 2.43, 2.43]}, "by_charge": {"+2": {"nearest_atoms_Å": {"F": [2.0, 2.01, 2.57, 2.64], "O": [2.09, 2.1, 2.1, 2.61]}, "guest_off_its_site_Å": 0.58, "largest_move_of_a_host_atom_Å": 1.24, "the_cell's_moment_μB": 1, "moment_on_the_guest_μB": 0.0, "highest_filled_orbital": {"eV": -0.01, "percent_on_the_guest": 0}, "lowest_empty_orbital": {"eV": 0.52, "percent_on_the_guest": 0}}, "+1": {"nearest_atoms_Å": {"O": [2.01, 2.1, 2.11, 2.56], "F": [2.04, 2.06, 2.66, 2.71]}, "guest_off_its_site_Å": 0.49, "largest_move_of_a_host_atom_Å": 1.27, "the_cell's_moment_μB": 0, "highest_filled_orbital": {"eV": 0.37, "percent_on_the_guest": 0}, "lowest_empty_orbital": {"eV": 4.85, "percent_on_the_guest": 0}}, "-1": {"no_atom_moved_in_this_functional": true, "nearest_atoms_Å": {"O": [2.1, 2.1, 2.1, 2.11], "F": [2.74, 2.74, 2.74, 2.76]}, "guest_off_its_site_Å": 0.3, "largest_move_of_a_host_atom_Å": 0.17, "the_cell's_moment_μB": 0, "highest_filled_orbital": {"eV": 0.01, "percent_on_the_guest": 0}, "lowest_empty_orbital": {"eV": 5.62, "percent_on_the_guest": 0}}}}, "HSE06": {"moments_and_shares": "Hirshfeld's and Voronoi's, in our DFT code", "nearest_atoms_of_the_replaced_atom_Å": {"O": [2.26, 2.26, 2.26, 2.26], "F": [2.43, 2.43, 2.43, 2.43]}, "by_charge": {"+3": {"is_settled": false, "nearest_atoms_Å": {"F": [1.98, 2.05, 2.07, 3.09], "O": [2.01, 2.2, 2.2, 2.23]}, "guest_off_its_site_Å": 0.66, "largest_move_of_a_host_atom_Å": 1.01, "the_cell's_moment_μB": 0, "highest_filled_orbital": {"eV": 0.21, "percent_on_the_guest": 1}, "lowest_empty_orbital": {"eV": 6.03, "percent_on_the_guest": 0}}, "+2": {"nearest_atoms_Å": {"F": [1.98, 2.02, 2.6, 2.66], "O": [2.1, 2.1, 2.11, 2.6]}, "guest_off_its_site_Å": 0.6, "largest_move_of_a_host_atom_Å": 1.24, "the_cell's_moment_μB": 1, "moment_on_the_guest_μB": 0.01, "highest_filled_orbital": {"eV": 0.0, "percent_on_the_guest": 0}, "lowest_empty_orbital": {"eV": 2.4, "percent_on_the_guest": 0}}, "+1": {"nearest_atoms_Å": {"O": [2.01, 2.1, 2.11, 2.55], "F": [2.05, 2.08, 2.67, 2.72]}, "guest_off_its_site_Å": 0.48, "largest_move_of_a_host_atom_Å": 1.27, "the_cell's_moment_μB": 0, "highest_filled_orbital": {"eV": 0.35, "percent_on_the_guest": 0}, "lowest_empty_orbital": {"eV": 6.59, "percent_on_the_guest": 1}}, "-1": {"no_atom_moved_in_this_functional": true, "nearest_atoms_Å": {"O": [2.09, 2.1, 2.1, 2.1], "F": [2.74, 2.74, 2.75, 2.77]}, "guest_off_its_site_Å": 0.3, "largest_move_of_a_host_atom_Å": 0.17, "the_cell's_moment_μB": 0, "highest_filled_orbital": {"eV": 0.0, "percent_on_the_guest": 0}, "lowest_empty_orbital": {"eV": 6.75, "percent_on_the_guest": 0}}}}, "DD-RSH-CAM": {"moments_and_shares": "Hirshfeld's and Voronoi's, in our DFT code", "nearest_atoms_of_the_replaced_atom_Å": {"O": [2.26, 2.26, 2.26, 2.26], "F": [2.43, 2.43, 2.43, 2.43]}, "by_charge": {"+3": {"is_settled": false, "nearest_atoms_Å": {"F": [1.98, 2.04, 2.06, 3.12], "O": [2.01, 2.18, 2.21, 2.23]}, "guest_off_its_site_Å": 0.66, "largest_move_of_a_host_atom_Å": 1.01, "the_cell's_moment_μB": 0, "highest_filled_orbital": {"eV": 0.11, "percent_on_the_guest": 1}, "lowest_empty_orbital": {"eV": 8.4, "percent_on_the_guest": 0}}, "+2": {"nearest_atoms_Å": {"F": [1.95, 2.0, 2.68, 2.73], "O": [2.09, 2.1, 2.1, 2.62]}, "guest_off_its_site_Å": 0.63, "largest_move_of_a_host_atom_Å": 1.29, "the_cell's_moment_μB": 1, "moment_on_the_guest_μB": 0.01, "highest_filled_orbital": {"eV": -0.03, "percent_on_the_guest": 0}, "lowest_empty_orbital": {"eV": 5.14, "percent_on_the_guest": 0}}, "+1": {"nearest_atoms_Å": {"O": [2.0, 2.1, 2.11, 2.55], "F": [2.03, 2.08, 2.74, 2.78]}, "guest_off_its_site_Å": 0.49, "largest_move_of_a_host_atom_Å": 1.32, "the_cell's_moment_μB": 0, "highest_filled_orbital": {"eV": 0.28, "percent_on_the_guest": 0}, "lowest_empty_orbital": {"eV": 8.64, "percent_on_the_guest": 0}}, "-1": {"nearest_atoms_Å": {"O": [2.03, 2.08, 2.09, 2.09], "F": [2.81, 2.82, 2.82, 2.92]}, "guest_off_its_site_Å": 0.38, "largest_move_of_a_host_atom_Å": 0.21, "the_cell's_moment_μB": 0, "highest_filled_orbital": {"eV": -0.02, "percent_on_the_guest": 0}, "lowest_empty_orbital": {"eV": 8.64, "percent_on_the_guest": 0}}}}}, "structure": {"host": {"relaxed_in": "r²SCAN", "relaxed_by": "our DFT code", "cell": {"a": 3.796, "c": 18.899}, "sites": [["Y", "6c", 0, 0, 0.2415], ["O", "6c", 0, 0, 0.1213], ["F", "6c", 0, 0, 0.3695]], "starting_structure": "a measured one from the Crystallography Open Database"}, "defect_in_r²SCAN": {"supercell_vectors_Å": [[7.592, -6.575, 0.0], [-7.592, -2.192, 6.3], [-1.898, -7.671, -6.3]], "the_16_nearest_atoms_from_the_guest_by_charge_Å": {"+2": [["F", 1.58, -0.91, 0.8], ["F", -0.35, 0.25, 1.97], ["O", 1.44, 1.23, -0.88], ["O", -1.32, 0.79, -1.42], ["O", -0.33, -1.87, -0.9], ["F", -2.36, -0.78, 0.67], ["O", -0.62, 0.37, -2.51], ["F", -0.52, 2.5, 0.67], ["Y", 1.5, -3.03, -0.37], ["Y", 3.41, 0.29, -0.34], ["Y", 1.54, -0.83, 3.15], ["Y", 1.45, 3.47, -0.33], ["Y", -2.28, -3.0, -0.33], ["Y", 1.6, 1.4, -3.13], ["Y", -0.4, -2.09, -3.17], ["Y", -2.24, -0.85, 3.07]], "+1": [["O", -1.28, 0.74, -1.36], ["F", 1.59, -0.93, 0.88], ["F", -0.34, 0.24, 2.02], ["O", 1.52, 1.24, -0.74], ["O", -0.3, -1.94, -0.78], ["O", -0.44, 0.27, -2.51], ["F", -2.38, -0.87, 0.82], ["F", -0.45, 2.55, 0.82], ["Y", 1.54, -3.06, -0.27], ["Y", 3.46, 0.26, -0.24], ["Y", 1.57, 1.35, -2.99], ["Y", -0.37, -2.02, -3.03], ["Y", 1.57, -0.85, 3.23], ["Y", 1.5, 3.45, -0.21], ["Y", -2.24, -3.03, -0.23], ["Y", -2.22, -0.87, 3.18]], "-1": [["O", 0.0, 0.01, -2.1], ["O", 0.0, -2.09, -0.26], ["O", -1.81, 1.04, -0.24], ["O", 1.81, 1.04, -0.24], ["F", 0.0, 2.34, 1.43], ["F", 2.02, -1.17, 1.43], ["F", -2.03, -1.18, 1.43], ["F", -0.01, 0.01, 2.76], ["Y", -1.88, 1.08, -2.52], ["Y", 1.89, 1.09, -2.52], ["Y", 0.0, -2.18, -2.53], ["Y", 1.86, 3.24, 0.32], ["Y", 1.88, -3.23, 0.31], ["Y", -1.88, -3.24, 0.29], ["Y", -3.74, 0.0, 0.31], ["Y", -1.88, 3.24, 0.31]]}}}, "notes": {"on all the methods": ["Charges from +3 to −1 were calculated, in a supercell of 66 atoms whose images lie 10.0 Å apart. There, at one mean-value k-point, away from Γ, VASP relaxed 70 defect structures with PBEsol, and then, with r²SCAN, the best at each charge that the defect held. A relaxation stops, often at its first step in the second functional, once it is predicted to gain under 4 meV more in the first or 8 meV in the second (16 after its first step), and that gain is counted. One that runs out of steps may have up to 50 meV left. The size correction (after Kumagai and Oba) uses a static permittivity of 11.8 to 12.6 by axis. Of the structures in PBEsol, 40 began from random distortions, at charges of +2, +1, 0 and −1, and 24 of these came to no usable end. Where PBEsol left other forms near the best there, the lowest few were relaxed in r²SCAN too. Last, six in PBEsol began from the best structure of a nearby charge. That stage found no clearly lower state that is counted. Since the first supercell's size can decide between close structures, one more of them, at a charge of +2, was relaxed in r²SCAN in a larger one too. No clearly lower state came of that.", "Only the nearest neighbours are listed, so longer bonds may be left out.", "Every value leaves out spin–orbit coupling, which in r²SCAN hardly changes the host's gap.", "The host was relaxed with its symmetry kept. On a coarser k-mesh that both codes took, VASP's gap with the supercell's PAW files differs from our DFT code's in HSE06 by −0.002 eV (+0.0%), and in DD-RSH-CAM by +0.013 eV (+0.2%).", "DD-RSH-CAM's share of exact exchange comes from the electronic permittivity in r²SCAN, and wasn't made self-consistent. Fitted to the screening in the random-phase approximation on r²SCAN's bands, its inverse range is 1.47 Å⁻¹.", "The search can still miss a lower structure. In 91 settled defects of a random sample, twelve further random starting structures at each charge that they held lowered the least energy at some Fermi level by over 0.1 eV in 11, in r²SCAN's first supercell. The median of those falls was 0.4 eV (17% of the gap), and the largest 1.9 eV. Counting unstable charges too, 27 of 424 states fell by over 0.1 eV. This record's values include no such further random structures.", "To scale any error here, 0.1 eV is 1.5% of this crystal's gap in HSE06. The tests and other runs of ours that the methods' notes cite mostly used earlier builds of the programs."], "on r²SCAN": ["Aligned by the mean electrostatic potential, HSE06's valence-band top lies 0.74 eV below r²SCAN's, and its conduction-band bottom 0.39 eV above r²SCAN's, whose gap is 5.50 eV with the supercell's settings. Unless it is said below, a deep level stays put while those edges move, so its depth changes by that edge's shift.", "With r²SCAN, VASP also relaxed the states that are stable or nearly so in a larger supercell, of 132 atoms whose images lie 12.8 Å apart, and corrected them likewise. That changed their energies by +0.09 eV at +2, +0.05 eV at +1, +0.01 eV at 0 and +0.03 eV at −1. The results include those changes, while the structures and the relaxation that follows a capture are the first cell's. Any other charge takes the change of the nearest one that was repeated. Counting from the valence-band top, the first cell alone gave (+2/+1) at 0.79 eV; (+1/−1) at 1.55 eV.", "The level (+1/−1) takes more than one electron at once (negative U), and there the charge 0 lies 0.30 eV higher.", "At a charge of −1, it has 4 O at 2.10 Å, where Y had 4 O at 2.26 Å and 4 F at 2.43 Å (of which 4 F are now 2.74 Å away), and lies 0.3 Å off the site. At a charge of +1, it has 3 O at 2.01 to 2.11 Å and 2 F at 2.05 Å, where Y had 4 O at 2.26 Å and 4 F at 2.43 Å (of which 1 O is now 2.56 Å away and 2 F are now 2.66 to 2.71 Å away), and lies 0.5 Å off the site, and one O atom has moved 1.3 Å off its site, and two O have formed a bond of 1.50 Å. At a charge of +2, with one unpaired electron and 87% of the atoms' spin on two O, it has 3 F at 2.00 to 2.57 Å and 3 O at 2.10 Å, where Y had 4 O at 2.26 Å and 4 F at 2.43 Å (of which 1 O is now 2.61 Å away and 1 F is now 2.64 Å away), and lies 0.6 Å off the site, and one O atom has moved 1.2 Å towards the defect's site, and two O have formed a bond of 1.36 Å.", "At a charge of 0 the defect can capture an electron from the conduction-band bottom, which frees 5.41 eV. The atoms then move, by 3.7 amu^½ Å in mass-weighted distance, and give 1.82 eV to phonons, so the emission peaks at 3.59 eV. Of that relaxation, 0.46 eV is the correction for the cell's size, mostly for the ions' polarisation beyond it. The motion and its forces are only those within the cell. By the forces that set off that motion, the phonons' mean energy is 48 meV, and so the Huang–Rhys factor is 38. That makes the band 0.70 eV wide at half its height in the cold, and 0.81 eV at 300 K. The two states' parabolas cross 1.8 eV up, which is the classical barrier to capture without light. Any error in HSE06's gap passes into these energies. This capture is at the level (0/−1), 1.23 eV above the valence-band top and 5.41 eV below the conduction-band bottom. That isn't among the levels above, since the state at a charge of 0 misses being stable by 0.30 eV where it comes nearest. In that state, with one unpaired electron and 91% of the atoms' spin on two O, it has 4 O at 2.13 to 2.30 Å and 2 F at 2.20 to 2.27 Å, where Y had 4 O at 2.26 Å and 4 F at 2.43 Å (of which 2 F are now 2.70 Å away). Stiff modes rule the phonons' mean energy, so the Huang–Rhys factor is a lower bound. The electron is taken from its band's edge, though by this method it first traps itself in this crystal, by perhaps 0.66 eV, which would lower the zero-phonon line by as much. In our tests of an earlier version of this method in GaN, emission peaks were 0.15 to 0.9 eV too low, or 4 to 26% of its gap.", "With the Fermi level at the valence-band top, the formation energy is 1.74 eV at a charge of +3. By these runs that charge is never stable, and in a larger cell the defect may not keep it.", "F₂ and O₂ are taken as no richer than at 1000 K and 1 bar, and all else is at 0 K. With the Fermi level less than 2.70 eV below the conduction-band bottom its energy is below zero, so it would form until it had pushed the Fermi level back.", "By this method, the last hole at a charge of +2 is bound hardly more deeply, if at all, than one that traps itself in the perfect crystal, which gains 0.97 eV with its self-interaction avoided. So it may belong or pass to the host, and that charge may not be stable. HSE06 often makes so wide a gap too narrow, by a few tenths of an eV or, in the widest, by over 2 eV, so levels may lie further from one edge or both than is given, and one just inside the true gap may be missed. The edges' error also passes into the formation energies of charged states, and of those with a shallow or localised carrier.", "The chemical potentials rest on energies at 0 K in r²SCAN, by our DFT code, of the elements, the host and any competing phases, each relaxed within its symmetry and searched for lower magnetic states in small cells. Those phases were picked from lists of known and predicted crystals by earlier calculations and learned potentials' estimates, so one may have been missed. Unmeasured cells that seem to be only the host with a little of the guest weren't counted.", "Between the charges +2 and +1 this Mg's Bader charge changes by only 0.01 e, so the carriers that make that difference probably lie mostly on the host's atoms.", "Between the charges +1 and −1 this Mg's Bader charge changes by only 0.01 e, so the carriers that make that difference probably lie mostly on the host's atoms.", "This Mg has no valence electron left to give once the defect's charge is −1, so at +1 the further holes are on the host's atoms."], "on HSE06": ["Our DFT code then relaxed the perfect cell and six of the defect's structures in HSE06, on the same lattice. The perfect cell's atoms moved by up to 0.01 Å, which gained 0.02 eV, and the defect's structures were given the same moves beforehand. The valence-band top and the gap of 6.64 eV are HSE06's by our DFT code for the crystal's own cell, whose atoms were relaxed likewise, but on a k-mesh and with its symmetry kept. That hardly changed the gap.", "A charge of +3 isn't counted, since its last carriers may belong to the host, and stay near the defect only in so small a cell. But it may be a real state of the defect.", "At each structure's end our DFT code searched for a lower electronic state, with the net spin free. The atoms were held in that search, so it can miss a state that is lower only once they have moved. For the states that count it found none more than 0.03 eV lower.", "At a charge of +3 the defect was also relaxed from the structure and spin that it has in DD-RSH-CAM, which gave the state that counts, whose gain on relaxing is from there.", "With r²SCAN, VASP also relaxed the states that are stable or nearly so in a larger supercell, of 132 atoms whose images lie 12.8 Å apart, and corrected them likewise. That changed their energies by +0.09 eV at +2, +0.05 eV at +1, +0.01 eV at 0 and +0.03 eV at −1. HSE06 wasn't run in that cell, and its energies at those charges are given the same changes. Any other charge takes the change of the nearest one that was repeated.", "As the Fermi level rises through the gap, the defect's charge seems to go from +3 to +2, then +1, then −1. (+3/+2) isn't settled, and came out 0.73 eV above the valence-band top and 5.91 eV below the conduction-band bottom. (+2/+1) lies 0.90 eV above the valence-band top and 5.74 eV below the conduction-band bottom. (+1/−1) lies 1.71 eV above the valence-band top and 4.93 eV below the conduction-band bottom. It takes more than one electron at once (negative U), and there the charge 0 lies 0.57 eV higher.", "Counting from the valence-band top, the study from r²SCAN's energies, in the same gap, has (+2/+1) at 0.75 eV; (+1/−1) at 1.54 eV.", "At a charge of −1, it has 4 O at 2.10 Å, where Y had 4 O at 2.26 Å and 4 F at 2.43 Å (of which 4 F are now 2.74 to 2.77 Å away), and lies 0.3 Å off the site. At a charge of +1, it has 3 O at 2.01 to 2.11 Å and 2 F at 2.05 to 2.08 Å, where Y had 4 O at 2.26 Å and 4 F at 2.43 Å (of which 1 O is now 2.55 Å away and 2 F are now 2.67 to 2.72 Å away), and lies 0.5 Å off the site, and one O atom has moved 1.3 Å off its site, and two O have formed a bond of 1.48 Å. At a charge of +2, with one unpaired electron and 92% of the atoms' spin on two O, it has 3 F at 1.98 to 2.60 Å and 3 O at 2.10 Å, where Y had 4 O at 2.26 Å and 4 F at 2.43 Å (of which 1 O is now 2.60 Å away and 1 F is now 2.66 Å away), and lies 0.6 Å off the site, and one O atom has moved 1.2 Å towards the defect's site, and two O have formed a bond of 1.31 Å. At a charge of +3, it has 3 F at 1.98 to 2.07 Å and 4 O at 2.01 to 2.23 Å, where Y had 4 O at 2.26 Å and 4 F at 2.43 Å (of which 1 F is now 3.09 Å away), and lies 0.7 Å off the site, and 2 O atoms have moved 0.9 to 1.0 Å towards the defect's site, and two O have formed a bond of 1.42 Å.", "The defect's own relaxation in HSE06 gained 0.03 eV at +3, 0.07 eV at +2, 0.02 eV at +1, 0.01 eV at 0 and 0.00 eV at −1.", "In the study in r²SCAN, the last hole at a charge of +2 is bound hardly more deeply, if at all, than one that traps itself in the perfect crystal, which gains 0.97 eV with its self-interaction avoided. So it may belong or pass to the host, and that charge may not be stable. HSE06 often makes so wide a gap too narrow, by a few tenths of an eV or, in the widest, by over 2 eV, so levels may lie further from one edge or both than is given, and one just inside the true gap may be missed.", "The search can miss holes that are trapped on separate anions, and the hybrid was given a further start for them only where its notes say so, on one choice of atoms. So a state with several holes may lie lower than any here, by some tenths of an eV or more, which would move or add levels on the valence band's side.", "This Mg has no valence electron left to give once the defect's charge is −1, so at +1 and +3 the further holes are on the host's atoms."], "on DD-RSH-CAM": ["Our DFT code then relaxed the perfect cell and six of the defect's structures in DD-RSH-CAM, on the same lattice. The perfect cell's atoms moved by up to 0.01 Å, which gained 0.02 eV, and the defect's structures were given the same moves beforehand. The valence-band top and the gap of 8.52 eV are DD-RSH-CAM's by our DFT code for the crystal's own cell, whose atoms were relaxed likewise, but on a k-mesh and with its symmetry kept. That hardly changed the gap. DD-RSH-CAM's share of exact exchange falls from 100% at short range to 31% at long range, which is the inverse of the crystal's electronic permittivity, and is half way between at 0.3 Å.", "A charge of +3 isn't counted, since its last carriers may belong to the host, and stay near the defect only in so small a cell. But it may be a real state of the defect.", "At each structure's end our DFT code searched for a lower electronic state, with the net spin free. The atoms were held in that search, so it can miss a state that is lower only once they have moved. For the states that count it found none more than 0.03 eV lower.", "At a charge of +3 the defect was also relaxed from the structure and spin that it has in HSE06, which gave no clearly lower state that it holds tightly.", "With r²SCAN, VASP also relaxed the states that are stable or nearly so in a larger supercell, of 132 atoms whose images lie 12.8 Å apart, and corrected them likewise. That changed their energies by +0.09 eV at +2, +0.05 eV at +1, +0.01 eV at 0 and +0.03 eV at −1. DD-RSH-CAM wasn't run in that cell, and its energies at those charges are given the same changes. Any other charge takes the change of the nearest one that was repeated.", "As the Fermi level rises through the gap, the defect's charge seems to go from +3 to +2, then +1, then −1. (+3/+2) isn't settled, and came out 1.87 eV above the valence-band top and 6.65 eV below the conduction-band bottom. (+2/+1) lies 2.26 eV above the valence-band top and 6.26 eV below the conduction-band bottom. (+1/−1) lies 2.97 eV above the valence-band top and 5.55 eV below the conduction-band bottom. It takes more than one electron at once (negative U), and there the charge 0 lies 0.56 eV higher.", "Counting from the valence-band top, the study from r²SCAN's energies, in HSE06's gap of 6.6 eV, has (+2/+1) at 0.75 eV; (+1/−1) at 1.54 eV. That puts (+2/+1) 5.89 eV and (+1/−1) 5.10 eV below HSE06's conduction-band bottom.", "At a charge of −1, it has 4 O at 2.03 to 2.09 Å, where Y had 4 O at 2.26 Å and 4 F at 2.43 Å (of which 4 F are now 2.81 to 2.92 Å away), and lies 0.4 Å off the site. At a charge of +1, it has 3 O at 2.00 to 2.11 Å and 2 F at 2.03 to 2.08 Å, where Y had 4 O at 2.26 Å and 4 F at 2.43 Å (of which 1 O is now 2.55 Å away and 2 F are now 2.74 to 2.78 Å away), and lies 0.5 Å off the site, and one O atom has moved 1.3 Å off its site, and two O have formed a bond of 1.45 Å. At a charge of +2, with one unpaired electron and 95% of the atoms' spin on two O, it has 2 F at 1.95 to 2.00 Å and 3 O at 2.09 Å, where Y had 4 O at 2.26 Å and 4 F at 2.43 Å (of which 1 O is now 2.62 Å away and 2 F are now 2.68 to 2.73 Å away), and lies 0.6 Å off the site, and one O atom has moved 1.3 Å towards the defect's site, and two O have formed a bond of 1.28 Å. At a charge of +3, it has 3 F at 1.98 to 2.06 Å and 4 O at 2.01 to 2.23 Å, where Y had 4 O at 2.26 Å and 4 F at 2.43 Å (of which 1 F is now 3.12 Å away), and lies 0.7 Å off the site, and 2 O atoms have moved 1.0 Å towards the defect's site, and two O have formed a bond of 1.40 Å.", "The defect's own relaxation in DD-RSH-CAM gained 3.49 eV at +3, 0.17 eV at +2, 0.06 eV at +1, 0.15 eV at 0 and 0.04 eV at −1.", "In the study in r²SCAN, the last hole at a charge of +2 is bound hardly more deeply, if at all, than one that traps itself in the perfect crystal, which gains 0.97 eV with its self-interaction avoided. So it may belong or pass to the host, and that charge may not be stable. In our tests on oxides of Zn, Cd or main-group metals, DD-RSH-CAM's gap was usually wider than the measured one, in nine of them by 0.7 eV on average. So this gap may be too wide, and levels may lie nearer one edge or both than is given.", "The search can miss holes that are trapped on separate anions, and the hybrid was given a further start for them only where its notes say so, on one choice of atoms. So a state with several holes may lie lower than any here, by some tenths of an eV or more, which would move or add levels on the valence band's side.", "This Mg has no valence electron left to give once the defect's charge is −1, so at +1 and +3 the further holes are on the host's atoms."]}, "run_times": ["HSE06 single point, with a search for lower states, in our DFT code (66 atoms): 251 s on 8 vCPUs (AMD EPYC).", "HSE06 relaxation, with a search for lower states, in our DFT code, 8 runs (66 atoms): 174 to 4,716 s each on 8 vCPUs (AMD EPYC, Intel Xeon).", "HSE06 band edges of the host in our DFT code (6 atoms): 12 s on 16 vCPUs (AMD EPYC).", "HSE06 relaxation of the host's own cell in our DFT code (6 atoms): 43 s on 8 vCPUs (AMD EPYC).", "HSE06 band edges of the host in our DFT code (6 atoms): 22 s on 8 vCPUs (AMD EPYC).", "DD-RSH-CAM single point, with a search for lower states, in our DFT code (66 atoms): 415 s on 8 vCPUs (AMD EPYC).", "DD-RSH-CAM relaxation, with a search for lower states, in our DFT code, 8 runs (66 atoms): 368 to 2,743 s each on 8 vCPUs (AMD EPYC, Intel Xeon).", "DD-RSH-CAM band edges of the host in our DFT code (6 atoms): 27 s on 16 vCPUs (AMD EPYC).", "DD-RSH-CAM relaxation of the host's own cell in our DFT code (6 atoms): 59 s on 8 vCPUs (AMD EPYC).", "DD-RSH-CAM band edges of the host in our DFT code (6 atoms): 104 s on 8 vCPUs (Intel Xeon).", "HSE06 single point of a reference in our DFT code, 2 runs (2 atoms): 24 to 32 s each on 8 vCPUs (AMD EPYC).", "r²SCAN single point, with a search for lower states, in our DFT code, 4 runs (66 atoms): 31 to 126 s each on 8 vCPUs (AMD EPYC, Intel Xeon).", "r²SCAN single point of a reference in our DFT code, 2 runs (2 atoms): 4 to 7 s each on 8 vCPUs (AMD EPYC).", "G₀W₀ of the host in our DFT code (6 atoms): 42 s on 16 vCPUs (AMD EPYC).", "G₀W₀ of a doped supercell in our DFT code (66 atoms): 55 s on 16 vCPUs (AMD EPYC)."]}